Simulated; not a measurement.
{"formula": "Gd4OsCl4", "space_group": "C2/c", "property": "Mössbauer parameters", "of": {"nucleus": "189Os"}, "method": {"name": "r²SCAN+rVV10", "program": "dft", "known_error": "These runs use the DFT code's usual PAW data, as the ground state did."}, "notes": ["The parameters are for atoms at rest. Velocities are for the γ ray of 36.2 keV. The coupling is eQVzz, for the ground level's tabulated quadrupole moment Q of +860 mb (Stone, IAEA, INDC(NDS)-0833, 2021).", "The hyperfine field rests on the calculated magnetic order, leaves out its orbital and dipolar parts, which can be as large, and isn't given as a value. It has hardly been tested at this nucleus, and may be several times off.", "The isomer shift is against a source of ¹⁸⁹Ir, from the density at the nucleus by a straight line that is fitted to the measured shifts of 5 sites. So few sites, none of them in an alloy, make the known error itself unsure, and three of them are complex ions, which we calculated in salts of our own choice. We haven't compared this nucleus's calculated couplings with measured ones.", "Spin–orbit coupling is left out, which can move the gradients at and beside Gd and Os. In our tests it moved some heavy elements' by next to nothing, and Bi's in Bi₂Se₃ by over half.", "The gradients are those of the magnetic state, whose order, uneven filling of the orbitals or slight distortion can give a site a gradient or an asymmetry that the structure's symmetry forbids.", "The remaining notes are on the crystal's structure and ground state.", "A non-collinear magnetic order, of which none was calculated, may be lower.", "r²SCAN+rVV10 can choose the wrong magnetic order, or give one to a crystal that really has none."], "caution": "The crystal's structure or ground state is in some doubt; see the notes after the results.", "values": {"sites": {"Os": {"isomer_shift_mm_per_s": -1.77, "quadrupole_coupling_mm_per_s": 10.26, "Vzz_1e21_V_per_m2": 14.4, "asymmetry": 0.12, "Vzz_axis": "along c", "contact_hyperfine_field_T": null}}}, "structure": {"cell": {"a": 12.259, "b": 12.07, "c": 6.515, "beta": 90.3}, "sites": [["Gd", "8f", 0.0771, 0.1838, 0.4879], ["Gd", "8f", 0.1813, 0.0776, 0.007], ["Os", "4e", 0, 0.9942, 0.25], ["Cl", "8f", 0.1189, 0.3018, 0.0919], ["Cl", "8f", 0.1992, 0.3846, 0.593]], "relaxed_in": "r²SCAN+rVV10", "starting_structure": "a guess, made by putting other elements into another crystal's structure, and relaxing or resizing it with learned potentials"}, "ground_state": {"method": "r²SCAN+rVV10", "program": "dft", "energy_above_hull_meV_per_atom": 0, "magnetic_order": "antiferromagnetic", "kind_of_order_is_decided_in_this_method": false}, "notes_on_the_results": {"notes": ["At Os the calculation gives a contact hyperfine field of size 0.1 T.", "By Löwdin's projections in the DFT code, Os's d orbitals hold 6.93 electrons, and dxy + dx²−y² − (dxz + dyz)/2 − dz² is +0.02, with z along the axis of Vzz. These counts move charge from anions to cations, so they compare only between sites with like neighbours, and to about 0.03 electron. A positive imbalance makes Vzz more positive, but uneven p orbitals, which aren't counted, often outweigh it.", "The remaining notes are on the crystal's structure and ground state.", "The magnetic order is undecided, since the lowest states are too close to rank with confidence.", "The gap depends on the order: in r²SCAN+rVV10 and on the same k-points, another state, with a net moment of 7.0 μB per formula unit, has a gap that is 0.17 eV narrower.", "At its size, the gap in r²SCAN+rVV10 is typically 20 to 40% too narrow, by our tests, and can be under half the real one."]}, "run_times": {"this_property": ["r²SCAN+rVV10 single point with electric field gradients (18 atoms, 96 k-points, spin-polarised): 1.7 min on 16 vCPUs (Intel Xeon).", "r²SCAN+rVV10 single point (18 atoms, 96 k-points, spin-polarised): 5.3 min on 16 vCPUs (Intel Xeon).", "Together these used 1.9 vCPU-hours."]}}